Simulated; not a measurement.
{"formula": "Hf2ZrPd4As4", "space_group": "Pm", "property": "orbital make-up of the electronic states", "method": {"name": "r²SCAN, with Löwdin's projections of the states", "program": "our DFT code", "known_error": "In our tests on 61 crystals, our DFT code and VASP agreed within 0.05 eV on a centre and 1 point on a share nine times in ten, but another choice of orbitals often changes a share by 10 to 60% of itself, and typically moves a centre by 0.1 eV, or by 0.3 for an early metal's d and 0.7 for a metal's p."}, "notes": ["Our DFT code projects the states on free atoms' orbitals, made orthogonal by Löwdin's method, and our own script averages over energy, so counts and shares are approximate.", "A shell's centre is the mean energy of the middle 80% of its filled states, over all its element's atoms, and its marks are the means around their 10% and 90% points. Its count includes its share of the bonds, so a formally empty shell has one too.", "Energies are from the Fermi level, and states are counted down to −12 eV, or −17 for Hf 5d, Zr 4d, As 4s and As 4p. A shell may have gaps between its marks, so its centre is a mean and needn't be a level. Weight in a distant band can pull a mark far out, and the centre too.", "Densities of states are of both spins, and are converged to about 5%, except beside narrow peaks and in dips. Those at the Fermi level are averaged over about 0.1 eV, so beside a steep edge they take in its tail.", "The rest of the states lies in shells that aren't named, such as most elements' outer s, or in no orbital, as between the atoms. Most metals' empty p shells aren't projected on, so their neighbours' counts and shares take in part of that weight.", "These states are calculated without spin–orbit coupling, which would split Hf 5d."], "values": {"filled_shells": {"Hf 5d": {"electrons_per_atom": 3.0, "centre_eV": -3.24, "lower_mark_eV": null, "upper_mark_eV": -0.8}, "Zr 4d": {"electrons_per_atom": 3.0, "centre_eV": -3.01, "lower_mark_eV": -7.5, "upper_mark_eV": -0.8}, "Pd 4d": {"electrons_per_atom": 9.2, "centre_eV": -3.75, "lower_mark_eV": -5.6, "upper_mark_eV": -1.8}, "As 4s": {"electrons_per_atom": 1.5, "centre_eV": -12.07, "lower_mark_eV": -13.0, "upper_mark_eV": -7.2}, "As 4p": {"electrons_per_atom": 3.7, "centre_eV": -4.16, "lower_mark_eV": -6.5, "upper_mark_eV": -1.2}}, "states_at_the_fermi_level_per_eV_per_atom": 0.089, "mean_states_per_eV_per_atom_in_ranges_from_the_fermi_level": {"−1.5 to 0 eV": 0.45, "−0.3 to 0 eV": 0.11, "0 to 0.3 eV": 0.13, "0 to 1.5 eV": 0.47}, "shares_at_the_fermi_level_percent": {"Hf 5d": 37, "Pd 4d": 23, "As 4p": 22, "Zr 4d": 12, "As 4s": 2, "the rest": 5}, "states_at_the_fermi_level_per_eV_per_atom_of_its_element": {"Hf 5d": 0.18, "Zr 4d": 0.12, "Pd 4d": 0.055, "As 4s": 0.004, "As 4p": 0.053}}, "structure": {"cell": {"a": 6.599, "b": 3.908, "c": 7.692, "beta": 90.47}, "sites": [["Hf", "1a", 0, 0, 0], ["Hf", "1a", 0.4944, 0, 0.1302], ["Zr", "1b", 0.5763, 0.5, 0.5093], ["Pd", "1a", 0.408, 0, 0.7588], ["Pd", "1a", 0.8967, 0, 0.3805], ["Pd", "1b", 0.1899, 0.5, 0.2572], ["Pd", "1b", 0.6765, 0.5, 0.8813], ["As", "1a", 0.2928, 0, 0.4454], ["As", "1a", 0.8166, 0, 0.6952], ["As", "1b", 0.2694, 0.5, 0.9341], ["As", "1b", 0.7833, 0.5, 0.1939]], "relaxed_in": "r²SCAN", "starting_structure": "a calculated one from the Open Quantum Materials Database"}, "ground_state": {"method": "r²SCAN", "program": "our DFT code", "energy_above_hull_meV_per_atom": 1, "magnetic_order": "none"}, "notes_on_the_results": {"notes": ["Part of Hf 5d lies far down, among the s bands, which pull its lower mark down to −8.4 eV, so that isn't given as a value.", "Within 1.5 eV of the Fermi level the density of states, per eV and atom and averaged over about 0.1 eV, is highest (0.79) at −0.90 eV. Within 1.5 eV of the Fermi level it is lowest (0.077) at −0.05 eV."]}, "run_times": {"this_property": ["Our DFT code, r²SCAN single point with density of states (11 atoms, 270 k-points, 1,530-point k-mesh for the density of states): 1.7 min on 16 vCPUs (AMD EPYC)."]}}